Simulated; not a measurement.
{"formula": "CoRh7", "space_group": "Fm-3m", "property": "magnetic moments under pressure", "method": {"name": "r²SCAN, from cells of slightly less and more volume with the shape and atoms relaxed, at 0 K", "program": "our DFT code", "known_error": "In our tests of r²SCAN on three strongly magnetic metals, the net moment's fall with pressure was within 12% of the measured one in two of them, but three times too small in YFe₂, and in 29 crystals whose d ln m/d ln V was 1 or more, another meta-GGA found no magnetic order in half, and typically differed by a factor of two in the rest."}, "notes": ["The remaining notes are on the crystal's structure and ground state.", "r²SCAN puts the magnetic metals Cr, Fe and Co too low in energy beside many of their compounds, so one that has been made can seem unstable, most of all where that element is among its competing phases.", "r²SCAN can give a metal moments that are too large, or that the real one lacks, and can choose the wrong order."], "caution": "The crystal's structure or ground state is in some doubt; see the notes after the results.", "values": {"log_moment_slope_with_log_volume": 1.24, "hydrostatic_bulk_modulus_GPa": 266}, "structure": {"cell": {"a": 7.561}, "sites": [["Co", "4a", 0, 0, 0], ["Rh", "4b", 0.5, 0.5, 0.5], ["Rh", "24d", 0, 0.25, 0.25]], "relaxed_in": "r²SCAN", "starting_structure": "a calculated one from the Alexandria database"}, "ground_state": {"method": "r²SCAN", "program": "our DFT code", "energy_above_hull_meV_per_atom": 21, "magnetic_order": "ferromagnetic", "kind_of_order_is_decided_in_this_method": false}, "repeats": [{"of": "a calculation under pressure", "report": ["This is VASP's calculation of the response to pressure, in r²SCAN, after the crystal was relaxed again.", "Under pressure: with 2% less and more volume (steps of 0.02 in ln V), and the shape and atoms relaxed, in the same magnetic order, the pressure changes by +5.59 and −4.99 GPa, which is a bulk modulus of 265 GPa.", "The integral of the spin density's size, which is 0.55 μB per atom, changes by −2.49% when squeezed and by +2.32% when stretched, but some spins turn over, so no slope is given.", "To allow for noise, this repeat takes a kink 1.5 times as large as a first run would. It may leave a strained cell's shape less fully relaxed."], "run_times": {"this_calculation": ["The learned potential PET-OMat, finite-difference Hessian to precondition DFT's relaxation, 4 runs (8 atoms): 1 to 9 s each on 4 vCPUs (AMD EPYC), summing to 12 s."]}}], "notes_on_the_results": {"notes": ["With 2% less and more volume (steps of 0.02 in ln V), and the shape and atoms relaxed, in the same magnetic order, the pressure changes by +5.60 and −5.04 GPa, which is a bulk modulus of 266 GPa.", "The integral of the spin density's size, which is 0.55 μB per atom, changes by −2.40% when squeezed and by +2.58% when stretched, so d ln m/d ln V is 1.24. The net moment changes by −0.096 and +0.104 μB per formula unit.", "The remaining notes are on the crystal's structure and ground state.", "The magnetic order is undecided, since the lowest states are too close to rank with confidence."]}, "run_times": {"this_property": ["Our DFT code, r²SCAN relaxation in a fixed cell, 3 runs (8 atoms, 9×9×9 k-mesh, spin-polarised, 1 step): 5 to 9 s each on 16 vCPUs (Intel Xeon), summing to 22 s."]}}